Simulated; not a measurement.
{"formula": "TiFe", "space_group": "Pm-3m", "property": "sound speeds, the Debye temperature, and rough estimates of the thermal conductivity", "method": {"name": "Christoffel's equation for sound, starting from the crystal as relaxed in vdW-DF-cx", "program": "VASP 6.6.1", "run_in": "vdW-DF-cx", "by_quantity": ["Debye temperature, longitudinal speed of sound, transverse speed of sound: vdW-DF-cx, from the elastic constants"], "in_general": "The elastic constants, from strained cells in the ground state's own method, give the speeds and the Debye temperature. Cahill's model gives the conductivity of a glass, and Slack's formula a rough one for the crystal, with no scattering calculated and the anharmonicity guessed from Poisson's ratio. In our test on 51 measured crystals, with r²SCAN's elastic constants, Slack's was typically off by a factor of 2.6, either way. The ground state's own program gives the stresses. Our own scripts fit the elastic constants to them, and apply the published formulas."}, "structure": {"cell": {"a": 2.919}, "sites": [["Ti", "1a", 0, 0, 0], ["Fe", "1b", 0.5, 0.5, 0.5]], "relaxed_in": "vdW-DF-cx", "starting_structure": "a measured one from the Crystallography Open Database"}, "values": {"longitudinal_sound_speed_of_a_polycrystal_in_km/s": 7.07, "shear_sound_speed_of_a_polycrystal_in_km/s": 3.86, "Debye_mean_of_the_sound_speeds_in_km/s": 4.26, "highest_sound_speed_in_any_direction_in_km/s": 7.73, "lowest_sound_speed_in_any_direction_in_km/s": 3.37, "acoustic_impedance_of_a_polycrystal_in_MRayl": 49.0, "Debye_temperature_from_the_elastic_constants_in_K": 548, "least_lattice_thermal_conductivity_at_300_K_by_Cahill's_model_in_W/(m_K)": 1.24, "lattice_thermal_conductivity_at_300_K_by_Slack's_formula_in_W/(m_K)": null}, "notes_on_the_results": {"notes": ["Sound, from the elastic constants by VASP's vdW-DF-cx: in a polycrystal 7.07 km/s lengthwise and 3.86 in shear, from a bulk modulus of 209 GPa, a shear modulus of 103 GPa and a density of 6.92 g/cm³. Its acoustic impedance is 49.0 MRayl.", "The three waves' speeds in km/s are 7.73, 3.37 and 3.37 along a. Over all directions they range from 3.37 to 7.73.", "Debye temperature: 548 K, from a mean speed of 4.26 km/s, which is over the single crystal's directions and weights the slowest waves most.", "Cahill's model gives 1.24 W/(m K) at 300 K for the conductivity that its lattice would have as a glass, which is roughly the least that it could have.", "In vdW-DF-cx it is a metal, whose electrons carry and scatter heat, so Slack's estimate is left out."]}, "run_times": {"this_calculation": ["The learned potential PET-OMat, finite-difference Hessian to precondition DFT's relaxation, 2 runs (2 atoms): 1 s each on 4 vCPUs (AMD EPYC).", "VASP, vdW-DF-cx relaxation in a fixed cell for the elastic constants, 2 runs (2 atoms, 28×28×28 k-mesh, 1 step): 5.0 min each on 16 vCPUs (AMD EPYC).", "Together these used 2.7 vCPU-hours."]}}